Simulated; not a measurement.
{"formula": "Ba2YbReO6", "space_group": "Fm-3m", "property": "orbital make-up of the electronic states", "method": {"name": "r²SCAN, with Löwdin's projections of the states", "program": "our DFT code", "known_error": "In our tests on 61 crystals, our DFT code and VASP agreed within 0.05 eV on a centre and 1 point on a share nine times in ten, but another choice of orbitals often changes a share by 10 to 60% of itself, and typically moves a centre by 0.1 eV, or by 0.3 for an early metal's d and 0.7 for a metal's p."}, "notes": ["Our DFT code projects the states on free atoms' orbitals, made orthogonal by Löwdin's method, and our own script averages over energy, so counts and shares are approximate.", "A shell's centre is the mean energy of the middle 80% of its filled states, over all its element's atoms, and its marks are the means around their 10% and 90% points. Its count includes its share of the bonds, so a formally empty shell has one too.", "What a shell has below the lowest energy that is counted, as in the 2s bands of N, O and F, is left out, so its count can be short.", "Energies are from the Fermi level, and states are counted down to −12 eV, or −17 for Ba 5p. A shell may have gaps between its marks, so its centre is a mean and needn't be a level. Weight in a distant band can pull a mark far out, and the centre too.", "Densities of states are of both spins, and are converged to about 5%, except beside narrow peaks and in dips. Those at the Fermi level are averaged over about 0.1 eV, so beside a steep edge they take in its tail.", "The rest of the states lies in shells that aren't named, such as most elements' outer s, or in no orbital, as between the atoms. Most metals' empty p shells aren't projected on, so their neighbours' counts and shares take in part of that weight.", "The empty d shell of Ba is projected on for the shares, and not for the counts.", "The d shells of Ba and Yb are wide enough to take in part of the neighbours' states, so their weight in the filled states and at the Fermi level can be too high.", "The remaining notes are on the crystal's structure and ground state.", "r²SCAN binds trivalent Yb too weakly, by about 0.6 eV for each Yb atom beyond its usual error, and divalent YbCl₂ by 0.4, in our tests against measurement. It also puts Yb's filled 4f levels too high, which narrows the gap of a compound of divalent Yb or closes it.", "r²SCAN can give a metal moments that are too large, or that the real one lacks, and can choose the wrong order."], "caution": "The crystal's structure or ground state is in some doubt; see the notes after the results.", "values": {"filled_shells": {"Ba 5p": {"electrons_per_atom": 5.9, "centre_eV": -13.18, "lower_mark_eV": -13.4, "upper_mark_eV": -12.2}, "Yb 5d": {"electrons_per_atom": 1.2, "centre_eV": -4.68, "lower_mark_eV": -7.0, "upper_mark_eV": -1.7}, "Yb 4f": {"electrons_per_atom": 13.3, "centre_eV": -1.2, "lower_mark_eV": -2.1, "upper_mark_eV": -0.5}, "Re 5d": {"electrons_per_atom": 4.2, "centre_eV": -5.34, "lower_mark_eV": -7.1, "upper_mark_eV": -0.2}, "O 2p": {"electrons_per_atom": 5.0, "centre_eV": -4.52, "lower_mark_eV": -6.8, "upper_mark_eV": -3.0}}, "states_at_the_fermi_level_per_eV_per_atom": 0.52, "mean_states_per_eV_per_atom_in_ranges_from_the_fermi_level": {"−1.5 to 0 eV": 0.7, "−0.3 to 0 eV": 0.49, "0 to 0.3 eV": 0.53, "0 to 1.5 eV": 0.33}, "shares_at_the_fermi_level_percent": {"Re 5d": 36, "Yb 4f": 33, "O 2p": 23, "Ba 5d": 3, "Yb 5d": 3, "the rest": 2}, "states_at_the_fermi_level_per_eV_per_atom_of_its_element": {"Ba 5d": 0.081, "Yb 5d": 0.14, "Yb 4f": 1.72, "Re 5d": 1.87, "O 2p": 0.2}}, "structure": {"cell": {"a": 8.34}, "sites": [["Ba", "8c", 0.25, 0.25, 0.25], ["Yb", "4a", 0, 0, 0], ["Re", "4b", 0.5, 0.5, 0.5], ["O", "24e", 0.2663, 0, 0]], "relaxed_in": "r²SCAN", "starting_structure": "a calculated one from the Materials Project"}, "ground_state": {"method": "r²SCAN", "program": "our DFT code", "energy_above_hull_meV_per_atom": 0, "magnetic_order": "antiferromagnetic", "kind_of_order_is_decided_in_this_method": false}, "notes_on_the_results": {"notes": ["Within 1.5 eV of the Fermi level the density of states, per eV and atom and averaged over about 0.1 eV, is highest (2.21) at the lower end of that range. Within 1.5 eV of the Fermi level it is lowest (0.039) at the upper end of that range.", "These states are calculated without spin–orbit coupling, which would split Ba 5p, Re 5d and Yb 4f.", "The remaining notes are on the crystal's structure and ground state.", "The magnetic order is undecided, since the lowest states are too close to rank with confidence.", "In its magnetic order, a distortion strains the crystal by up to 0.5% and shifts atoms by up to 0.02 Å, which is averaged out in the structure that is given.", "With an open 4f shell on Yb, the crystal may really have a gap: in our tests r²SCAN left none in NaYbS₂, to which HSE06 gave 2.2 eV.", "The ground state leaves out spin–orbit coupling, which is strong on Re, and can change or remove the moments, and with them the order and any gap.", "A further run with spin–orbit coupling ended with markedly other moments than the ground state's, which may or may not be the coupling's doing."]}, "run_times": {"this_property": ["Our DFT code, r²SCAN single point with density of states, 2 runs (20 atoms, 180 k-points, 968-point k-mesh for the density of states, spin-polarised): 2.3 to 2.5 min each on 16 vCPUs (AMD EPYC).", "Of these, the runs added for the analysis of the shells (methods run: r²SCAN) used 37 vCPU-minutes.", "Of these, the runs added for the analysis of the Fermi level (methods run: r²SCAN) used 40 vCPU-minutes.", "A calculation may also rest on runs that weren't added for it."]}}